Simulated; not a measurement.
{"formula": "Ti2PdC", "space_group": "R3m", "property": "plasma frequency and Fermi velocity", "method": {"name": "r²SCAN", "program": "The DFT code and BoltzTraP2 26.3.1", "known_error": "In our tests on 28 metals, its plasma frequencies missed the measured ones by 13% in the median and were mostly too high, most of all in the magnets Fe and FeSn, at 1.7 and 2.6 times the measured."}, "notes": ["BoltzTraP2 interpolated the bands from 438 irreducible k-points. The sums over the Fermi surface are at 300 K, without spin–orbit coupling. The plasma frequency is Drude's, unscreened. All electrons are taken to have one mean free path λ, which isn't calculated. Correlations that make electrons heavier are left out.", "These are the figures of the magnetic order that is given, and can change much with that order."], "caution": "The crystal's structure or ground state is in some doubt; see the notes after the results.", "values": {"plasma_frequency_eV": 3.55, "rms_fermi_velocity_1e5_m_per_s": 2.72, "resistivity_times_mean_free_path_1e-16_ohm_m2": 11.8, "lowest_plasma_frequency_eV": 2.78, "highest_plasma_frequency_eV": 3.88, "resistivity_times_mean_free_path_along_best_axis_1e-16_ohm_m2": 10.2, "resistivity_times_mean_free_path_along_worst_axis_1e-16_ohm_m2": 17.0, "spin_polarisation_of_current_percent": 1}, "structure": {"cell": {"a": 3.027, "c": 19.86}, "sites": [["Ti", "3a", 0, 0, 0], ["Ti", "3a", 0, 0, 0.2149], ["Pd", "3a", 0, 0, 0.4409], ["C", "3a", 0, 0, 0.608]], "relaxed_in": "r²SCAN", "starting_structure": "a calculated one from the Alexandria database"}, "ground_state": {"method": "r²SCAN", "program": "dft", "energy_above_hull_meV_per_atom": 66, "magnetic_order": "ferromagnetic", "kind_of_order_is_decided_in_this_method": false}, "notes_on_the_results": {"notes": ["The plasma frequency is 3.88 eV in the ab plane and 2.78 along c, with a root mean square of 3.55.", "The resistivity times λ is 10.2 × 10⁻¹⁶ Ω m² in the ab plane and 17.0 along c, with a harmonic mean of 11.8.", "The mean plasma frequency is 2.53 eV for the majority spin and 2.49 eV for the minority spin, which add in squares. In these sums the two spins have 0.57 and 0.28 states per eV and atom, with root-mean-square velocities of 2.37 and 3.31 × 10⁵ m/s. With one relaxation time, the current's spin polarisation is 1%, in favour of the majority spin.", "The remaining notes are on the crystal's structure and ground state.", "The magnetic order is undecided, since the lowest states are too close to rank with confidence. DFT often gives a metal weak moments that the real one lacks, so this one's may not be real."]}, "run_times": {"this_property": ["r²SCAN single point with band energies, 3 runs (4 atoms, 4,624 k-points, spin-polarised): from 20 s (bands at 144 k-points) to 39 s (bands at 320 k-points) on 16 vCPUs (Intel Xeon), summing to 98 s.", "BoltzTraP2, band interpolation and Boltzmann transport, 2 runs (4 atoms, 7 bands): 5 s (144 irreducible k-points) and 5 s (438 irreducible k-points) on 4 vCPUs (AMD EPYC).", "Together these used 27 vCPU-minutes."]}}